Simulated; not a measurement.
{"formula": "La2CoPd", "space_group": "Amm2", "property": "electric field gradients and quadrupole couplings", "method": {"name": "r²SCAN", "program": "our DFT code", "known_error": "In our tests on 74 crystals, none a known magnet or with a U, 83 quadrupole couplings lay typically 10% from the measured ones, but small ones can be far off, and in four salts with nearly degenerate d orbitals Fe's Mössbauer splittings were mostly 1.6 to 3 times too large."}, "notes": ["The gradients are for atoms at rest. Vzz is the tensor's principal value of largest size. A coupling is the size of eQVzz/h, for the isotope's tabulated quadrupole moment Q (Stone, IAEA, INDC(NDS)-0833, 2021). A site's number counts its element's sites in the structure's order.", "The gradient at Pd is what is left of large parts that cancel. In our repeats of gradients over 0.3 × 10²¹ V/m² that passed our other checks, our DFT code's and VASP's sizes differed by over a quarter at 3 of 36 sites of Pd and 12 of 55 of Pt.", "The gradients are those of the magnetic state, whose order, uneven filling of the orbitals or slight distortion can give a site a gradient or an asymmetry that the structure's symmetry forbids. Where it makes a site's atoms differ, the largest is given. An NQR line leaves out the hyperfine field of that order, which would split it.", "The remaining notes are on the crystal's structure and ground state.", "r²SCAN puts the magnetic metals Cr, Fe and Co too low in energy beside many of their compounds, so one that has been made can seem unstable, most of all where that element is among its competing phases.", "r²SCAN can give a metal moments that are too large, or that the real one lacks, and can choose the wrong order."], "caution": "Some of these results are doubtful; see the notes after them.", "structure": {"cell": {"a": 4.642, "b": 3.914, "c": 10.718}, "sites": [["La", "2a", 0, 0, 0], ["La", "2b", 0.5, 0, 0.2796], ["Pd", "2a", 0, 0, 0.7138], ["Co", "2b", 0.5, 0, 0.5505]], "relaxed_in": "r²SCAN", "starting_structure": "a guess, made by putting other elements into a structure that a learned potential had relaxed, and scaling its cell"}, "values": {"sites": {"La1": {"Vzz_1e21_V_per_m2": 3.87, "asymmetry": 0.37, "isotope": "139La", "quadrupole_coupling_size_MHz": 19.3, "highest_NQR_line_MHz": 4.07}, "La2": {"Vzz_1e21_V_per_m2": -3.66, "asymmetry": 0.54, "isotope": "139La", "quadrupole_coupling_size_MHz": 18.2, "highest_NQR_line_MHz": 3.79}, "Pd": {"Vzz_1e21_V_per_m2": -8.3, "asymmetry": 0.23, "isotope": "105Pd", "quadrupole_coupling_size_MHz": 132, "highest_NQR_line_MHz": 39.3}, "Co": {"Vzz_1e21_V_per_m2": 4.42, "asymmetry": 0.2, "Vzz_axis": "along b", "isotope": "59Co", "quadrupole_coupling_size_MHz": 44.8, "highest_NQR_line_MHz": 9.57}}}, "ground_state": {"method": "r²SCAN", "program": "our DFT code", "energy_above_hull_meV_per_atom": 112, "magnetic_order": "antiferromagnetic"}, "notes_on_the_results": {"notes": ["By Löwdin's projections, Co's d orbitals hold 7.85 electrons, and dxy + dx²−y² − (dxz + dyz)/2 − dz² is +0.12, with z along the axis of Vzz. These counts move charge from anions to cations, so they compare only between sites with like neighbours, and to about 0.03 electron. A positive imbalance makes Vzz more positive, but uneven p orbitals, which aren't counted, often outweigh it.", "At La1, La2 and Pd, a coarser mesh of k-points may change the gradient by up to a quarter, or by 0.04 × 10²¹ V/m² where it is small."]}, "run_times": {"this_property": ["Our DFT code, r²SCAN single point with electric field gradients, 2 runs (8 atoms, spin-polarised): 1.7 min (2,160 k-points) and 1.7 min (1,029 k-points) on 16 vCPUs.", "Our DFT code, r²SCAN single point (8 atoms, 640 k-points, spin-polarised): 2.2 min on 16 vCPUs (Intel Xeon).", "Together these used 89 vCPU-minutes."]}}